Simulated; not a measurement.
{"formula": "Ce4TiO4S4", "space_group": "C2/m", "property": "electric field gradients and quadrupole couplings", "method": {"name": "r²SCAN", "program": "dft", "known_error": "These runs use the DFT code's usual PAW data, as the ground state did."}, "notes": ["The gradients are for atoms at rest. Vzz is the tensor's principal value of largest size. A coupling is the size of eQVzz/h, for the isotope's tabulated quadrupole moment Q (Stone, IAEA, INDC(NDS)-0833, 2021). A site's number counts its element's sites in the structure's order.", "Spin–orbit coupling is left out, which can move the gradients at and beside Ce. In our tests it moved some heavy elements' by next to nothing, and Bi's in Bi₂Se₃ by over half.", "The gradients are those of the magnetic state, whose order, uneven filling of the orbitals or slight distortion can give a site a gradient or an asymmetry that the structure's symmetry forbids. Where it makes a site's atoms differ, the largest is given. An NQR line leaves out the hyperfine field of that order, which would split it.", "The remaining notes are on the crystal's structure and ground state.", "r²SCAN leaves the 4f electron of trivalent Ce at the Fermi level, which can make an insulator a metal. A partly filled 4f shell has several states in r²SCAN, and a calculation can end in one that is up to 0.1 eV per atom above the lowest.", "r²SCAN can give a metal moments that are too large, or that the real one lacks, and can choose the wrong order."], "caution": "Some of these results are doubtful; see the notes after them.", "values": {"sites": {"Ce1": {"Vzz_1e21_V_per_m2": null}, "Ce2": {"Vzz_1e21_V_per_m2": null}, "Ti": {"Vzz_1e21_V_per_m2": -9.48, "asymmetry": 0.08, "Vzz_axis": "towards a neighbouring O", "isotope": "49Ti", "quadrupole_coupling_size_MHz": 56.6, "highest_NQR_line_MHz": 12.1}, "O1": {"Vzz_1e21_V_per_m2": 0.92, "asymmetry": 0.55, "isotope": "17O", "quadrupole_coupling_size_MHz": 0.567, "highest_NQR_line_MHz": 0.162}, "O2": {"Vzz_1e21_V_per_m2": 0.94, "asymmetry": 0.2, "isotope": "17O", "quadrupole_coupling_size_MHz": 0.584, "highest_NQR_line_MHz": 0.174}, "S1": {"Vzz_1e21_V_per_m2": 1.68, "asymmetry": 0.27, "isotope": "33S", "quadrupole_coupling_size_MHz": 2.82, "highest_NQR_line_MHz": 1.43}, "S2": {"Vzz_1e21_V_per_m2": -3.0, "asymmetry": 0.87, "isotope": "33S", "quadrupole_coupling_size_MHz": 5.04, "highest_NQR_line_MHz": 2.82}}}, "structure": {"cell": {"a": 15.924, "b": 3.79, "c": 9.757, "beta": 119.08}, "sites": [["Ce", "4i", 0.2244, 0, 0.3161], ["Ce", "4i", 0.4821, 0, 0.6736], ["Ti", "2a", 0, 0, 0], ["O", "4i", 0.0462, 0, 0.2209], ["O", "4i", 0.3181, 0, 0.5911], ["S", "4i", 0.1165, 0, 0.6248], ["S", "4i", 0.3846, 0, 0.9721]], "relaxed_in": "r²SCAN", "starting_structure": "a calculated one, made by putting other elements into a structure from the Materials Project or the Crystallography Open Database and relaxing it with the learned potential PET-OMat"}, "ground_state": {"method": "r²SCAN", "program": "dft", "energy_above_hull_meV_per_atom": 32, "magnetic_order": "antiferromagnetic", "kind_of_order_is_decided_in_this_method": false}, "notes_on_the_results": {"notes": ["In 10²¹ V/m², Vzz comes out as +7.27 (asymmetry 0.32) at Ce1 and +13.5 (asymmetry 0.08) at Ce2. That isn't given as a value, since the f shell may be partly filled, and this calculation can't be relied on for which of its orbitals are filled.", "At O1, O2, S1 and S2, a coarser mesh of k-points may change the gradient by up to a quarter, or by 0.04 × 10²¹ V/m² where it is small.", "Where the asymmetry is near 1, Vzz's sign and axis say little.", "The remaining notes are on the crystal's structure and ground state.", "The magnetic order is undecided, since the lowest states are too close to rank with confidence.", "In its magnetic order, a distortion shifts atoms by up to 0.02 Å, which is averaged out in the structure that is given.", "The ground state's Fermi level lies about 0.2 eV below a gap of about 0.3 eV, with 2 holes between them for every 26 atoms."]}, "run_times": {"this_property": ["r²SCAN single point with electric field gradients (26 atoms, 245 k-points, spin-polarised): 8.0 min on 16 vCPUs (Intel Xeon).", "r²SCAN single point with electric field gradients on a coarser k-mesh as a check (26 atoms, 120 k-points, spin-polarised): 4.3 min on 16 vCPUs (Intel Xeon).", "Together these used 3.3 vCPU-hours."]}}